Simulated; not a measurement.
{"formula": "NiMn2Te4", "space_group": "Fd-3m", "property": "Bader charges", "method": {"name": "r²SCAN, with Bader's analysis of the density", "program": "our DFT code", "known_error": "In our tests on over 100 crystals, our DFT code's and VASP's mean charges of an element differed by 0.01 e in the median, and by about 0.3 e at most, in perchlorates, where our DFT code's match a calculation with all the electrons."}, "notes": ["A Bader charge is not an oxidation state: in a salt it's usually smaller, and in an alloy it also counts how the atoms share the space.", "Our own script averages the atoms' charges, and gives any maximum of the density on a bond between two like atoms of a non-metal or metalloid to those atoms.", "Electrons between the atoms, as in an electride, count as an atom's unless the density has a maximum there.", "The values leave out spin–orbit coupling.", "The remaining notes are on the crystal's structure and ground state.", "r²SCAN can give a metal moments that are too large, or that the real one lacks, and can choose the wrong order."], "values": {"mean_charges_e": {"Ni": 0.17, "Mn": 0.91, "Te": -0.5}, "mean_basin_volumes_Å3": {"Ni": 16.2, "Mn": 12.8, "Te": 33.4}}, "structure": {"origin_choice": 2, "cell": {"a": 11.194}, "sites": [["Ni", "8a", 0.125, 0.125, 0.125], ["Mn", "16d", 0.5, 0.5, 0.5], ["Te", "32e", 0.253, 0.253, 0.253]], "relaxed_in": "r²SCAN", "starting_structure": "a calculated one from the Alexandria database"}, "ground_state": {"method": "r²SCAN", "program": "our DFT code", "energy_above_hull_meV_per_atom": 68, "magnetic_order": "ferrimagnetic"}, "run_times": {"this_property": ["Our DFT code, r²SCAN single point with Bader charges (14 atoms, 7×7×7 k-mesh, spin-polarised): 32 s on 16 vCPUs (AMD EPYC)."]}}